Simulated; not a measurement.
{"formula": "Ba3MgTiWO9", "space_group": "P6_3mc", "property": "spin–orbit splittings at the band edges", "method": {"name": "r²SCAN with spin–orbit coupling", "program": "dft", "known_error": "In our tests on 11 semiconductors with no atom heavier than tellurium, r²SCAN's split-off energies were typically 5% under the measured ones (in Carrier and Wei, arXiv:cond-mat/0403409), while its gaps are usually too narrow, and its spin splittings have had only one test against measurement (Sakano et al., arXiv:1205.3005)."}, "notes": ["The bands, and so the gap, were made self-consistent with spin–orbit coupling, with no atom moved.", "The remaining notes are on the crystal's structure and ground state.", "In a wide-gap oxide of Ti, V, Nb, Ta, Mo or W, the gap in r²SCAN is typically 0 to 15% below the measured edge of absorption, by our tests."], "values": {"r²SCAN_gap_without_the_coupling_eV": 3.33, "r²SCAN_gap_with_the_coupling_eV": 3.26, "valence_top_at": "Γ", "conduction_bottom_at": "Γ", "valence_spin_splitting_meV": 0, "valence_spin_splitting_coefficient_α_eV_Å": "under 0.05", "conduction_spin_splitting_meV": 0, "conduction_spin_splitting_coefficient_α_eV_Å": "under 0.05"}, "structure": {"cell": {"a": 5.801, "c": 14.18}, "sites": [["Ba", "2a", 0, 0, 0], ["Ba", "2b", "1/3", "2/3", 0.146], ["Ba", "2b", "1/3", "2/3", 0.8379], ["Mg", "2a", 0, 0, 0.243], ["Ti", "2b", "1/3", "2/3", 0.6019], ["W", "2b", "1/3", "2/3", 0.4003], ["O", "6c", 0.1711, 0.8289, 0.6611], ["O", "6c", 0.1737, 0.8263, 0.331], ["O", "6c", 0.4825, 0.5175, 0.4907]], "relaxed_in": "r²SCAN", "starting_structure": "a calculated one from the Materials Project"}, "ground_state": {"method": "r²SCAN", "program": "dft", "energy_above_hull_meV_per_atom": 10, "magnetic_order": "none"}, "notes_on_the_results": {"notes": ["Without the coupling, neither edge is a threefold level that lies clear of the other bands, so no split-off energy is given.", "Spins at the valence edge: the band's two branches lie within 1 meV of each other. Near Γ they have no splitting that is linear in k, or one with a coefficient under 0.05 eV Å. The fit gives about 0.014, which is too small to be resolved here.", "Spins at the conduction edge: the band's two branches lie within 1 meV of each other. Near Γ they have no splitting that is linear in k, or one with a coefficient under 0.05 eV Å. The fit gives about 0.034, which is too small to be resolved here."]}, "run_times": {"this_property": ["r²SCAN+SOC single point with band energies (30 atoms, 32 k-points, with a search for the band edges over many further k-points): 89 s on 16 vCPUs (AMD EPYC)."]}}